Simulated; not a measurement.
{"what": "One Ar atom of 25 eV hits bare W(110), after adding 14.2 F per nm², along the normal, as an ion from a plasma would", "aimed_at": "point 2 of an evenly scattered sequence", "series": "Other records change one of the energy, the projectile, the angle, the aim and the surface.", "method": "Born–Oppenheimer dynamics on r²SCAN forces from plane-wave PAW DFT in VASP, at a cutoff of 400 eV, with the PAW files W_sv_GW, F_GW_new and Ar_GW, the Γ point, Gaussian smearing of 0.2 eV and no dipole correction. Our script moved the atoms by velocity Verlet, with a varying time step. The slab was relaxed in r²SCAN, to forces of 0.04 eV/Å, and starts at rest, with no thermal or zero-point motion. The Ar arrives as a neutral atom with 25 eV far from the surface, and stands for an ion that has been neutralised on its way in. The atoms at the slab's back are on weak springs, with friction and a mass of at least 16 daltons, so that they take up the shock as a deep solid would. Atoms over 5.4 Å to the side of the first contact have a weaker friction, which takes up what would have spread sideways, unless the projectile has touched them or they're off their sites. Spin-polarised states are tried as atoms come loose, but only for H and for those with two or more unpaired electrons when free, and not always for fast ones, which can be taken out from 1 Å beyond a bond's length. If a trial's state is lower, and the atom or group that gains the moment is loose, that gets the difference back as motion, having been pulled back by too high a state. Otherwise the difference is lost. Whatever comes clear of the slab is taken out of the cell, and its energy is corrected for the rest of its way by calculating it and the slab apart. The run ends 60 fs after the last atom had 1 eV or was on its way out, or at a limit of time or steps. It goes on for up to 510 fs after the hardest collision while a halogen, or a projectile heavier than He, is driven in and most of the energy is potential, since it may then rebound. If a bond has changed, an atom other than H is over 2 Å from its place, or the slab has gained or lost an atom, it's then relaxed with its back held, which is a sudden quench.", "surface": "The slab was cut from the bulk crystal, with 5 atomic layers. The lowest 2 are held at the bulk's places. The modified layer is the lowest of 24,953 structures that a search on learned potentials tried, of which r²SCAN+rVV10 in our DFT code relaxed and ranked the best. It needn't be the form that a plasma leaves. For this impact it was repeated sideways, to 2.17 times the area. The cell is W₁₃₀F₂₆, over 184 Å², and 10.6 Å thick. Here only 26 atoms count as its back, and the rest are free. Before the impact, as judged by distance, 26 of the cell's 26 F atoms are already bonded to the host.", "known_errors": "This is one trajectory, and no yield or mean. The first collision changes smoothly with the aim and the energy, but what leaves and what damage stays can change wholly with a shift of a few tenths of an Å, as a real surface's vibrations would bring. The surface is undamaged, where one under a plasma is soon disordered. The electrons stay in their ground state, so an ion's neutralisation energy and any heating of the electrons are left out. Along the part of its path that lies no more than 1 Å outside the slab, Lindhard and Scharff's formula puts the projectile's loss to them at 1.4 eV (5% of its energy), which is only a rough guide for so slow an atom. The usual cells' sizes and frictions were tested with the learned potential NEP89 and a ZBL repulsion, on 780 impacts of Ar at 25 to 75 eV on 13 surfaces, against cells of about 800 to 1,500 atoms, which for the amorphous ones were wider but no deeper. The projectile's fate was the same in 97%, and the energy that it kept differed by a mean 0.4% of the impact's. Where either cell lost an atom off its top, both lost as many in about 70%. The counts of broken bonds differed by 28% of their mean. This sort of impact hasn't been checked against measurements.", "depths": "Depths count down from the host's top, which is the highest atom of its own elements in the slab at rest, outside any loose molecule, and are negative above that. Bonds are judged by distance.", "first_atoms_near_the_line_of_flight_in_r²SCAN": [{"atom": "F", "depth_Å": -1.26, "off_the_line_by_Å": 1.03, "bonded_to": "3 W", "its_shortest_bond_Å": 2.09, "Bader_charge_e": -0.71}, {"atom": "F", "depth_Å": -1.58, "off_the_line_by_Å": 1.97, "bonded_to": "2 W", "its_shortest_bond_Å": 2.06, "Bader_charge_e": -0.68}, {"atom": "F", "depth_Å": -1.25, "off_the_line_by_Å": 1.8, "bonded_to": "3 W", "its_shortest_bond_Å": 2.08, "Bader_charge_e": -0.71}, {"atom": "W", "depth_Å": 0.23, "off_the_line_by_Å": 1.05, "bonded_to": "10 W and 2 F", "its_shortest_bond_Å": 2.09, "Bader_charge_e": 0.52}], "outcome_in_r²SCAN": "The Ar is reflected, and keeps 2.61 eV (10.4% of its energy). Nothing else leaves within 464 fs. Once relaxed, atoms of the slab that have moved by over 1 Å: 5 F (the deepest began 1.3 Å above the host's top). The furthest move is 3.40 Å. Bonds between its remaining atoms that are broken: 9 W–F. New ones: 3 W–F (1.90 to 2.27 Å).", "the_trajectory_in_r²SCAN": {"fs": 464, "steps": 182, "the_projectile's_greatest_depth_Å": -1.38, "its_closest_approaches_Å": {"F": 1.68, "W": 2.01}, "what_came_clear": [{"what": "Ar", "through": "the top", "clear_after_fs": 175, "kinetic_energy_far_away_eV": 2.61, "degrees_from_the_normal": 19, "turned_by_degrees": 161, "cost_of_the_rest_of_its_way_when_taken_out_eV": 0.01}], "greatest_kinetic_energy_of_one_of_the_slab's_atoms_eV": {"W": {"in_the_trajectory": 3.42, "from_a_head-on_collision_of_two_free_atoms": 14.66}, "F": {"in_the_trajectory": 5.14, "from_a_head-on_collision_of_two_free_atoms": 21.84}}, "where_the_energy_is_at_the_end_eV": {"the_motion_of_all_that_left": 2.61, "the_motion_of_all_that_stayed": 5.81, "potential_energy": 7.74, "taken_up_by_friction": 8.9, "lost_by_the_total's_error": -0.07}, "some_steps": {"columns": ["fs", "the projectile's depth, Å", "its kinetic energy, eV", "its nearest atom, Å", "the slab's kinetic energy, eV", "the potential energy, eV"], "rows": [[1.2, -4.3, 25.02, "F 3.21", 0.0, -0.03], [7.1, -3.65, 24.81, "F 2.60", 0.0, 0.16], [13.0, -3.01, 22.98, "F 2.05", 0.05, 1.91], [20.4, -2.3, 13.91, "F 1.68", 2.59, 8.46], [30.7, -1.67, 4.46, "F 1.95", 3.85, 16.7], [51.0, -1.42, 2.54, "F 2.20", 11.13, 11.28], [69.4, -1.76, 2.5, "F 2.25", 8.11, 14.36], [87.6, -2.22, 2.4, "F 2.53", 5.53, 16.79], [107.2, -2.78, 2.38, "F 2.48", 5.74, 15.96], [146.4, -4.05, 2.61, "F 2.93", 8.81, 11.52], [163.6, -4.62, 2.63, "F 3.29", 11.3, 8.65], [204.7, null, null, null, 8.78, 10.18], [453.2, null, null, null, 6.29, 7.47]]}}, "the_hardest_collision": {"about": "The step with the greatest force on the projectile, before anything had left. Its potential energy counts from the slab at rest and the projectile far away, and is a single point in each method on r²SCAN's structures. ", "fs": 20.4, "depth_Å": -2.3, "nearest_atom": "F", "distance_Å": 1.68, "r²SCAN_force_eV_per_Å": 20.2, "the_projectile's_kinetic_energy_eV": 13.91, "potential_energy_eV": {"r²SCAN": 8.48, "r²SCAN+rVV10": 8.24, "PBEsol": 7.86, "RPBE": 9.13}, "the_methods'_spread": "1.27 eV, which is 5% of the impact's energy"}, "afterwards": {"about": "The slab was relaxed in r²SCAN to forces of 0.07 eV/Å, which can leave a few tenths of an eV of strain. The lasting energy is that of this slab, and of each atom or group that was taken out, relaxed and at rest, over the untouched slab's and the free projectile's. The other methods' are single points on r²SCAN's structures. One k-point couples the damage to its periodic images, so each method's value includes +0.02 eV, by which a shifted 2×2 mesh changes r²SCAN's on the same structures.", "lasting_energy_eV (negative is downhill)": {"r²SCAN": 2.0, "r²SCAN+rVV10": 1.99, "PBEsol": 1.65, "RPBE": 1.43}, "methods_on_its_sign": "they agree", "starting_places_with_no_like_atom_within_1_Å": "5 F", "the_furthest_moves_of_over_1_Å": ["F from -0.50 -0.90 1.26 to 1.62 -3.49 1.85", "F from 0.00 1.80 1.25 to -0.90 0.58 1.79", "F from 1.95 0.30 1.58 to 1.46 1.78 1.84", "F from 1.47 -2.40 1.58 to 1.58 -0.88 1.79", "F from 0.98 -5.10 1.58 to -0.03 -5.03 1.17"]}, "starting_structure": {"about": "36 atoms at and beneath the first contact, relaxed in r²SCAN. All places are in Cartesian Å, with x and y from the aim, and z from the host's top. The line of flight crosses x = y = 0 at z = 3.58.", "cell": [[-2.86, 13.48, 0.0], [-11.915, -8.088, 0.0], [0.0, 0.0, 24.6]], "atoms": ["F 1.95 0.30 1.58", "F 1.47 -2.40 1.58", "F -3.30 0.30 1.58", "F 2.41 3.01 1.58", "F -2.81 3.00 1.58", "F -3.76 -2.39 1.58", "F -0.50 -0.90 1.26", "F -0.98 -3.59 1.26", "F 0.44 4.50 1.26", "F 4.75 -0.89 1.26", "F 0.00 1.80 1.25", "W 1.62 -0.98 0.00", "W 2.10 1.72 0.00", "W -3.14 1.72 0.00", "W -3.62 -0.98 0.00", "W 1.14 -3.68 0.00", "W 2.57 4.41 0.00", "W -2.67 4.41 0.00", "W -0.92 0.50 -0.23", "W -1.40 -2.19 -0.23", "W 4.32 0.50 -0.23", "W 3.85 -2.20 -0.23", "W -1.87 -4.89 -0.23", "W -0.44 3.20 -0.23", "W 0.56 1.12 -2.28", "W 0.08 -1.58 -2.28", "W 1.03 3.81 -2.28", "W -0.40 -4.27 -2.28", "W -2.34 -0.20 -2.35", "W 2.91 -0.20 -2.35", "W -1.86 2.50 -2.35", "W 2.43 -2.89 -2.35", "W -2.81 -2.89 -2.35", "W 3.38 2.50 -2.35", "W -0.88 0.47 -4.55", "W 1.49 -0.87 -4.57"]}, "run_times": ["r²SCAN relaxation in VASP (156 atoms): 6,929 s on 32 vCPUs (AMD EPYC).", "single points of a free atom or molecule in VASP, in several spin states (r²SCAN) (1 atoms): 32 s on 16 vCPUs (AMD EPYC).", "a leg of a r²SCAN trajectory in VASP, 7 runs (157 atoms): 4,927 to 12,615 s each on 32 vCPUs (AMD EPYC, Intel Xeon).", "r²SCAN relaxation in VASP, after an impact (156 atoms): 8,706 s on 32 vCPUs (Intel Xeon).", "single points in VASP (r²SCAN, r²SCAN+rVV10, PBEsol, RPBE), 3 runs (156 to 157 atoms): 1,359 to 2,918 s each on 32 vCPUs (AMD EPYC, Intel Xeon).", "single points of a free atom or molecule in VASP, in several spin states (r²SCAN, r²SCAN+rVV10, PBEsol, RPBE) (1 atoms): 54 s on 16 vCPUs (AMD EPYC).", "single point in VASP (r²SCAN), 2 runs (156 atoms): 4,793 to 5,810 s each on 32 vCPUs (AMD EPYC).", "r²SCAN single point in VASP, with Bader's charges by critic2 (156 atoms): 2,187 s on 32 vCPUs (Intel Xeon)."]}